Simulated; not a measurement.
{"formula": "RbBaNpO4", "space_group": "I4mm", "property": "electric field gradients and quadrupole couplings", "method": {"name": "r²SCAN+U (U = 1 eV on Np)", "program": "dft", "known_error": "In our tests on 74 crystals, none a known magnet or with a U, 83 quadrupole couplings lay typically 10% from the measured ones, but small ones can be far off, and in four salts with nearly degenerate d orbitals Fe's Mössbauer splittings were mostly 1.6 to 3 times too large."}, "notes": ["The gradients are for atoms at rest. Vzz is the tensor's principal value of largest size. A coupling is the size of eQVzz/h, for the isotope's tabulated quadrupole moment Q (Stone, IAEA, INDC(NDS)-0833, 2021). A site's number counts its element's sites in the structure's order.", "Spin–orbit coupling is left out, which can move the gradients at and beside Np. In our tests it moved some heavy elements' by next to nothing, and Bi's in Bi₂Se₃ by over half.", "The gradients are those of the magnetic state, whose order, uneven filling of the orbitals or slight distortion can give a site a gradient or an asymmetry that the structure's symmetry forbids. Where it makes a site's atoms differ, the largest is given. An NQR line leaves out the hyperfine field of that order, which would split it.", "The remaining notes are on the crystal's structure and ground state.", "The ground state's moments on neptunium are the spins alone, without the orbital moments that spin–orbit coupling brings. The real moments on neptunium, and their order, may be quite different, or they may vanish.", "With spin–orbit coupling a gap in r²SCAN+U is usually too narrow, so it needn't be nearer the real one than the gap without.", "r²SCAN+U can choose the wrong magnetic order, or give one to a crystal that really has none."], "caution": "The crystal's structure or ground state is in some doubt; see the notes after the results.", "structure": {"cell": {"a": 4.441, "c": 13.312}, "sites": [["Rb", "2a", 0, 0, 0], ["Ba", "2a", 0, 0, 0.291], ["Np", "2a", 0, 0, 0.6443], ["O", "2a", 0, 0, 0.4935], ["O", "2a", 0, 0, 0.7956], ["O", "4b", 0, 0.5, 0.158]], "relaxed_in": "r²SCAN+U (U = 1 eV on Np)", "starting_structure": "a calculated one from the Alexandria database"}, "values": {"sites": {"Rb": {"Vzz_1e21_V_per_m2": -2.7, "asymmetry": 0.03, "Vzz_axis": "towards a neighbouring O", "isotope": "87Rb", "quadrupole_coupling_size_MHz": 8.71, "highest_NQR_line_MHz": 4.35}, "Ba": {"Vzz_1e21_V_per_m2": -7.81, "asymmetry": 0.02, "isotope": "137Ba", "quadrupole_coupling_size_MHz": 44.5, "highest_NQR_line_MHz": 22.3}, "Np": {"Vzz_1e21_V_per_m2": null}, "O1": {"Vzz_1e21_V_per_m2": 1.48, "asymmetry": 0.1, "isotope": "17O", "quadrupole_coupling_size_MHz": 0.915, "highest_NQR_line_MHz": 0.274}, "O2": {"Vzz_1e21_V_per_m2": 0.85, "asymmetry": 0.06, "isotope": "17O", "quadrupole_coupling_size_MHz": 0.528, "highest_NQR_line_MHz": 0.158}, "O3": {"Vzz_1e21_V_per_m2": -2.26, "asymmetry": 0.42, "isotope": "17O", "quadrupole_coupling_size_MHz": 1.4, "highest_NQR_line_MHz": 0.406}}}, "ground_state": {"method": "r²SCAN+U", "program": "dft", "energy_above_hull_meV_per_atom": 0, "magnetic_order": "antiferromagnetic", "kind_of_order_is_decided_in_this_method": false}, "notes_on_the_results": {"notes": ["In 10²¹ V/m², Vzz comes out as +12.4 (asymmetry 0.29) at Np. That isn't given as a value, since the f shell may be partly filled, and this calculation can't be relied on for which of its orbitals are filled.", "The remaining notes are on the crystal's structure and ground state.", "The magnetic order is undecided, since the lowest states are too close to rank with confidence.", "The gap depends on the order: in r²SCAN+U and on the same k-points, another state, with a net moment of 2.0 μB per formula unit, has a gap that is 0.61 eV narrower.", "An order of the f orbitals strains the crystal by up to 0.3% and shifts atoms by up to 0.04 Å, which is averaged out in the structure that is given.", "The electrons with a U may settle in several states, and this is the lowest that a search found in this cell."]}, "run_times": {"this_property": ["r²SCAN+U single point with electric field gradients (28 atoms, 72 k-points, spin-polarised): 37 s on 16 vCPUs (Intel Xeon)."]}}